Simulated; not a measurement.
{"series": "Permittivity and gap: perovskite SrTiO₃ with 4 Ca for Sr in 8 formula units, with its cations in a quasi-random order, as a (hkl) film at 0% biaxial strain", "what_changes": "the film's plane", "about": "These values are gathered from the members' own records, and the series may have further members that aren't given here. A pair of members is compared in the methods that have both. The methods disagree on it if two put it in opposite orders, each by more than any stated margin, and it's otherwise too close to tell if one is within that margin. Signs are counted likewise. A percentage is null where the mean size is within the margin. Agreement between methods doesn't show that they're right.", "quantities": [{"quantity": "1000 over the static permittivity normal to the film", "methods_and_checks": ["DFT in VASP at 0 K, in small ordered cells, from structures that the learned potential PET-MAD proposed. Each functional has its own relaxations. A ferroelectric cell's permittivity is that of one frozen domain. So a dopant or strain that makes it more polar can lower it here, and yet raise it at room temperature, by bringing the Curie point nearer. No such permittivity has a check against measurements. Of the checks against measurements that bear on such cells, r²SCAN+rVV10 passed 2 and missed 4, as the members' records say. It missed the check of changes with doping and alloying. A doped cell is one arrangement in one shape of cell, either of which can decide the sign of a change. Undoped SrTiO₃ is slightly ferroelectric here in r²SCAN+rVV10 and PBEsol, but not in the LDA, so a change that undoes this can raise its permittivity. The real crystal isn't polar even when cold, because of its ions' quantum motion, which is left out here."], "members": [{"member": "(001)", "note": "As the cell repeats, its added Ca atoms form an endless network of sites under 4 Å apart. Its own record lists a doubt."}, {"member": "(110)", "note": "As the cell repeats, its added Ca atoms form an endless network of sites under 4 Å apart. Its own record lists a doubt."}, {"member": "(111)", "note": "As the cell repeats, its added Ca atoms form an endless network of sites under 4 Å apart. Its own record lists a doubt.", "LDA": 4.0}]}, {"quantity": "1000 over the mean static permittivity", "methods_and_checks": ["DFT in VASP at 0 K, in small ordered cells, from structures that the learned potential PET-MAD proposed. Each functional has its own relaxations. A ferroelectric cell's permittivity is that of one frozen domain. So a dopant or strain that makes it more polar can lower it here, and yet raise it at room temperature, by bringing the Curie point nearer. No such permittivity has a check against measurements. Of the checks against measurements that bear on such cells, r²SCAN+rVV10 passed 2 and missed 4, as the members' records say. It missed the check of changes with doping and alloying. A doped cell is one arrangement in one shape of cell, either of which can decide the sign of a change. Undoped SrTiO₃ is slightly ferroelectric here in r²SCAN+rVV10 and PBEsol, but not in the LDA, so a change that undoes this can raise its permittivity. The real crystal isn't polar even when cold, because of its ions' quantum motion, which is left out here."], "members": [{"member": "(001)", "note": "As the cell repeats, its added Ca atoms form an endless network of sites under 4 Å apart. Its own record lists a doubt."}, {"member": "(110)", "note": "As the cell repeats, its added Ca atoms form an endless network of sites under 4 Å apart. Its own record lists a doubt.", "r²SCAN+rVV10": 6.0}, {"member": "(111)", "note": "As the cell repeats, its added Ca atoms form an endless network of sites under 4 Å apart. Its own record lists a doubt.", "PBEsol": 5.0}]}, {"quantity": "the permittivity between fields of ±1 MV/cm normal to the film", "methods_and_checks": ["DFT in VASP at 0 K, in small ordered cells, from structures that the learned potential PET-MAD proposed. Each functional has its own relaxations. Of the checks against measurements that bear on such cells, r²SCAN+rVV10 passed none and missed 1, as the members' records say. A doped cell is one arrangement in one shape of cell, either of which can decide the sign of a change."], "members": [{"member": "(001)", "note": "As the cell repeats, its added Ca atoms form an endless network of sites under 4 Å apart. Its own record lists a doubt."}, {"member": "(110)", "note": "As the cell repeats, its added Ca atoms form an endless network of sites under 4 Å apart. Its own record lists a doubt."}, {"member": "(111)", "note": "As the cell repeats, its added Ca atoms form an endless network of sites under 4 Å apart. The field switches it in PBEsol. Its own record lists a doubt."}]}, {"quantity": "the gap, in eV", "methods_and_checks": ["DFT in VASP at 0 K, in small ordered cells, from structures that the learned potential PET-MAD proposed. Each functional has its own relaxations, but for the hybrids and any G₀W₀, which are on the r²SCAN+rVV10 structures. Of the checks against measurements that bear on such cells, HSE06 passed 1 and missed none, as the members' records say. A doped cell is one arrangement in one shape of cell, either of which can decide the sign of a change."], "members": [{"member": "(001)", "note": "As the cell repeats, its added Ca atoms form an endless network of sites under 4 Å apart. Its own record lists a doubt.", "r²SCAN+rVV10": 2.45, "PBEsol": 2.11, "LDA": 2.08, "HSE06": 3.59, "dielectric-dependent hybrid": 3.57}, {"member": "(110)", "note": "As the cell repeats, its added Ca atoms form an endless network of sites under 4 Å apart. Its own record lists a doubt.", "r²SCAN+rVV10": 2.46, "PBEsol": 2.08, "LDA": 2.09, "HSE06": 3.61}, {"member": "(111)", "note": "As the cell repeats, its added Ca atoms form an endless network of sites under 4 Å apart. Its own record lists a doubt.", "r²SCAN+rVV10": 2.45, "PBEsol": 2.08, "LDA": 2.08, "HSE06": 3.59, "dielectric-dependent hybrid": 3.58}]}]}